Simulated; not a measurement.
{"formula": "Ba2LuS3Br", "space_group": "P4/nmm", "property": "effective masses", "method": {"name": "r²SCAN+rVV10 without spin–orbit coupling or phonons, as the bare bands' conductivity masses, averaged over each edge's carriers at 300 K", "program": "The DFT code and BoltzTraP2 26.3.1", "known_error": "In our tests against HSE06 with spin–orbit coupling, r²SCAN's mean masses were 8% off for the electrons of 12 semiconductors and 13% off for the holes of nine, which were mostly too light."}, "notes": ["A carrier's mass is the harmonic mean over directions.", "The distance to the next band is the least at one k-point, among the states within 0.1 eV of the edge.", "Spin–orbit coupling splits a degenerate valence top, and can make the holes' density-of-states mass lighter.", "Values are capped at 50 mₑ. A heavier mass is only rough, and the interpolation's noise can make it far too light.", "The remaining notes are on the crystal's structure and ground state.", "The gap in r²SCAN+rVV10 is typically 20 to 30% too narrow, by our tests."], "values": {"electron_mass_mₑ": 0.39, "electron_masses_by_direction_mₑ": {"in the ab plane": 0.26, "along c": "over 50"}, "electron_density_of_states_mass_mₑ": 0.88, "effective_density_of_conduction_states_at_300_K_per_cm3": 2.1e+19, "conduction_bottom_at": "Γ", "distance_to_the_next_conduction_band_eV": 0.01, "hole_mass_mₑ": 1.0, "hole_masses_by_direction_mₑ": {"in the ab plane": 0.67, "along c": "over 50"}, "hole_density_of_states_mass_mₑ": 2.3, "effective_density_of_valence_states_at_300_K_per_cm3": 8.5e+19, "valence_top_at": "A", "distance_to_the_next_valence_band_eV": 0.0}, "structure": {"origin_choice": 2, "cell": {"a": 5.045, "c": 16.414}, "sites": [["Ba", "2c", 0.25, 0.25, 0.109], ["Ba", "2c", 0.25, 0.25, 0.371], ["Lu", "2c", 0.25, 0.25, 0.7707], ["S", "2c", 0.25, 0.25, 0.9232], ["S", "4f", 0.75, 0.25, 0.255], ["Br", "2c", 0.25, 0.25, 0.571]], "relaxed_in": "r²SCAN+rVV10", "starting_structure": "a calculated one, made by putting other elements into a structure from the Materials Project or the Crystallography Open Database and relaxing it with the learned potential PET-OMat"}, "ground_state": {"method": "r²SCAN+rVV10", "program": "dft", "energy_above_hull_meV_per_atom": 35, "magnetic_order": "none"}, "notes_on_the_results": {"notes": ["Electrons, whose edge lies at Γ: 0.26 mₑ in the ab plane and 59 along c, with a harmonic mean of 0.39. Their density-of-states mass, with all bands and valleys, is 0.88 mₑ. At the edge's own wavevector, the next band lies 0.03 eV higher. Among the states within 0.1 eV of the edge, that vertical distance falls to about 0.01 eV.", "Holes, whose edge lies at A: 0.67 mₑ in the ab plane and over 2500 along c, with a harmonic mean of 1.01. Their density-of-states mass, with all bands and valleys, is 2.26 mₑ. Two bands meet at the edge, to within 5 meV."]}, "run_times": {"this_property": ["r²SCAN+rVV10 single point with band energies, 6 runs (14 atoms, 32 k-points): from 11 s (bands at 24 k-points) to 36 s (bands at 320 k-points) on 16 vCPUs, summing to 2.2 min.", "r²SCAN+rVV10 single point with band energies (14 atoms, 32 k-points, bands at 1 k-point): 8 s on 4 vCPUs (Intel Xeon).", "BoltzTraP2, band interpolation and Boltzmann transport (14 atoms, 6 bands, 453 irreducible k-points): 8 s on 4 vCPUs (AMD EPYC).", "Together these used 37 vCPU-minutes."]}}